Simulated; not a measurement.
{"formula": "CeZnAsO", "space_group": "P4/nmm", "property": "magnetic ground state among collinear orders", "method": {"name": "r²SCAN", "program": "dft", "known_error": "On compounds of Ce, Yb and the actinides in our tests, it told rightly whether a magnet has a net moment or is an antiferromagnet in 29 of 41, and gave moments to 30 of 43 that have no magnetic order. Its competing phases and elements may have used any of our builds. Put on one zero, their energies agreed within 0.13 meV per atom in nine of ten, but about one magnetic run in fifty ended in another state."}, "notes": ["The moments are spins alone, and a site's is that within a sphere whose radius is about 0.4 of its atom's shortest bond.", "The polarisation is averaged over about 0.1 eV.", "r²SCAN leaves the 4f electron of trivalent Ce at the Fermi level, which can make an insulator a metal. A partly filled 4f shell has several states in r²SCAN, and a calculation can end in one that is up to 0.1 eV per atom above the lowest.", "r²SCAN can give a metal moments that are too large, or that the real one lacks, and can choose the wrong order.", "The moment on Ce is the spin alone, without the orbital moment, which opposes the spin and is usually larger."], "caution": "Some of these results are doubtful; see the notes after them.", "structure": {"origin_choice": 2, "cell": {"a": 4.052, "c": 9.028}, "sites": [["Ce", "2c", 0.25, 0.25, 0.3668], ["Zn", "2a", 0.75, 0.25, 0], ["As", "2c", 0.25, 0.25, 0.8281], ["O", "2b", 0.75, 0.25, 0.5]], "relaxed_in": "r²SCAN", "starting_structure": "a calculated one from the Open Quantum Materials Database"}, "values": {"magnetic_order": "ferromagnetic", "kind_of_order_is_decided_in_this_method": false, "net_moment_μB_per_formula_unit": 1.0, "magnetisation_T": 0.16, "site_moments_μB": {"Ce": 0.92}, "spin_polarisation_at_fermi_level_percent": 90, "list_of_orders_from_another_structure_or_filling": [{"order": "spins opposed in half of the Ce–Ce pairs at 3.74 Å, half at 4.04 Å and half at 7.19 Å", "energy_meV_per_magnetic_atom": -71}, {"order": "spins opposed in 1/4 of the Ce–Ce pairs at 3.74 Å, half at 4.04 Å and 1/4 at 7.19 Å", "energy_meV_per_magnetic_atom": -70}, {"order": "parallel spins", "energy_meV_per_magnetic_atom": 0}, {"order": "spins opposed in none of the Ce–Ce pairs at 3.74 Å, none at 4.04 Å and all at 7.19 Å", "energy_meV_per_magnetic_atom": 2.8}, {"order": "spins opposed in all of the Ce–Ce pairs at 3.74 Å, none at 4.04 Å and all at 7.19 Å", "energy_meV_per_magnetic_atom": 4.5}]}, "ground_state": {"method": "r²SCAN", "program": "dft", "energy_above_hull_meV_per_atom": 0}, "notes_on_the_results": {"notes": ["By their coarse meshes of k-points, the list's energies can be several meV off.", "The magnetic order is undecided, since the lowest states are too close to rank with confidence. One of them has opposed spins and no net moment, and the values are for another.", "This is the lowest state found from eight collinear starts. The list's distances and energies, per Ce, are from rougher runs with fewer k-points, on the structure to which parallel spins first relaxed. With the two compared states relaxed and with the full k-points, the best other state (spins opposed in all of the pairs at 3.74 Å, none at 4.04 Å and all at 7.19 Å) lies 2.4 meV per Ce higher. The list leaves out further states, from +5.0 up.", "Parallel spins gain 77 meV per Ce by a distortion that changes the crystal's symmetry, to which an opposed order led, and the comparison allows for that. Much of that gain may come from another filling of the f orbitals, and not from the atoms' moves.", "A distortion to a lower symmetry shifts atoms by up to 0.02 Å, which is averaged out in the structure that is given. Before that averaging, Ce has 4 O (1 at 2.33, 2 at 2.36 and 1 at 2.37 Å).", "The list is from before parallel spins gained 77 meV per Ce, so its differences hold much of that gain, and aren't couplings of the spins.", "It isn't a half-metal: the minority spin has a gap of 0.93 eV, but the bands that touch have opposite spins.", "The ground state's bands, in r²SCAN, touch or overlap only slightly, and that functional can close a real gap."]}}